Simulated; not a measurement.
{"formula": "Fe2AuAl", "space_group": "P4mm", "property": "magnetic ground state among collinear orders", "method": {"name": "r²SCAN", "program": "dft", "known_error": "On metals of V to Ni other than oxides and halides in our tests, it told rightly whether a magnet has a net moment or is an antiferromagnet in 82 of 96, made strong magnets' net moments 14% too large on average, and gave moments to 13 of 22 that have no magnetic order. Its competing phases and elements may have used any of our builds. Put on one zero, their energies agreed within 0.13 meV per atom in nine of ten, but about one magnetic run in fifty ended in another state."}, "notes": ["The moments are spins alone, and a site's is that within a sphere whose radius is about 0.4 of its atom's shortest bond.", "A label such as Fe1 counts that element's sites, in the structure's order.", "The values with spin–orbit coupling rest on a further run, with no atom moved and the spins started along c. All the others leave it out.", "Moments that are too large can reverse the polarisation's sign, as they do in iron.", "r²SCAN puts the magnetic metals Cr, Fe and Co too low in energy beside many of their compounds, so one that has been made can seem unstable, most of all where that element is among its competing phases.", "In our tests r²SCAN made most magnetic metals' net moments too large, a few by over half. A weak moment can be several times too large, and even a large one may not be real."], "caution": "Some of these results are doubtful; see the notes after them.", "structure": {"cell": {"a": 3.046, "c": 5.928}, "sites": [["Fe", "1a", 0, 0, 0], ["Fe", "1b", 0.5, 0.5, 0.2035], ["Au", "1a", 0, 0, 0.4906], ["Al", "1b", 0.5, 0.5, 0.7642]], "relaxed_in": "r²SCAN", "starting_structure": "a calculated one from the Alexandria database"}, "values": {"magnetic_order": "ferromagnetic", "kind_of_order_is_decided_in_this_method": false, "net_moment_μB_per_formula_unit": 5.24, "magnetisation_T": 1.11, "site_moments_μB": {"Fe1": 2.41, "Fe2": 3.04, "Au": 0.04, "Al": -0.07}, "spin_polarisation_at_fermi_level_percent": -16, "with_spin_orbit": {"sizes_of_spin_moments_μB": {"Fe": {"from": 2.41, "to": 3.03}}, "net_spin_moment_μB_per_formula_unit": 5.24}, "without_it_on_the_same_k_points": {"sizes_of_spin_moments_μB": {"Fe": {"from": 2.41, "to": 3.03}}, "net_spin_moment_μB_per_formula_unit": 5.24}, "list_of_orders": [{"order": "parallel spins", "energy_meV_per_magnetic_atom": 0}, {"order": "spins opposed in none of the Fe1–Fe2 pairs at 2.47 Å, none of the Fe1–Fe1 pairs at 3.04 Å and all of the Fe1–Fe2 pairs at 5.20 Å", "energy_meV_per_magnetic_atom": 6.2}, {"order": "spins opposed in 1/4 of the Fe1–Fe2 pairs at 2.47 Å, half of the Fe1–Fe1 pairs at 3.04 Å and 1/4 of the Fe1–Fe2 pairs at 5.20 Å", "energy_meV_per_magnetic_atom": 114}, {"order": "spins opposed in all of the Fe1–Fe2 pairs at 2.47 Å, none of the Fe1–Fe1 pairs at 3.04 Å and all of the Fe1–Fe2 pairs at 5.20 Å", "energy_meV_per_magnetic_atom": 474}]}, "ground_state": {"method": "r²SCAN", "program": "dft", "energy_above_hull_meV_per_atom": 75}, "notes_on_the_results": {"notes": ["By their coarse meshes of k-points, the list's energies can be several meV off.", "The polarisation is averaged over about 0.1 eV, and is negative since it favours the minority spin.", "The magnetic order is undecided, since the lowest states are too close to rank with confidence. One of them has opposed spins and no net moment, and the values are for another.", "This is the lowest state found from 12 collinear starts. The list's distances and energies, per Fe, are from rougher runs with fewer k-points, on the structure relaxed from parallel spins. With the two compared states relaxed and with the full k-points, the best other state lies 3.6 meV per Fe higher. The list leaves out further states, from +226 up."]}}